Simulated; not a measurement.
{"material": "amorphous Si₃₇Se₆₃", "nominal_atomic_percent": {"Se": 63.0, "Si": 37.0}, "how_its_cells_were_made": "A learned potential (a NEP) cooled 6 melts of about 100 atoms (starting temperature 1200 K) at 0.7 K/ps, under 0.3 GPa, and another, PET-MAD, annealed them. VASP, in r²SCAN+rVV10 without spin, then relaxed each glass's atoms and volume at 0 K. The melts were cooled under a load, which was chosen to bring six trial glasses near their measured densities. So fast a quench leaves more disorder than a real glass has, and the composition may really crystallise or unmix.", "cell": "Number 2 of 6. One cell's values scatter about the glass's.", "atoms_in_the_cell": {"Se": 63, "Si": 37}, "structure": {"method": "A learned potential's quench, last relaxed in r²SCAN+rVV10 by our DFT code.", "cubic_cell_side_angstrom": 14.545, "positions_angstrom": {"Se": [[8.51, 12.71, 4.92], [11.14, 5.11, 7.24], [9.33, 3.39, 9.69], [3.26, 11.88, 7.66], [4.51, 14.32, 13.1], [6.03, 3.44, 5.52], [13.67, 2.07, 10.37], [13.21, 7.98, 0.82], [0.24, 9.29, 7.49], [7.41, 0.53, 10.59], [2.18, 13.28, 10.91], [11.04, 11.8, 13.22], [0.72, 5.63, 9.68], [13.29, 12.51, 1.98], [7.83, 0.86, 14.22], [7.95, 3.42, 2.22], [2.38, 9.57, 10.5], [8.39, 4.65, 13.05], [11.97, 3.54, 0.02], [1.16, 11.83, 4.88], [6.23, 9.88, 8.74], [10.64, 10.18, 3.29], [3.04, 8.85, 5.17], [0.51, 14.03, 7.76], [11.31, 6.09, 11.92], [12.38, 7.14, 4.55], [9.32, 9.68, 10.74], [3.94, 10.92, 13.83], [13.51, 0.16, 13.46], [2.73, 2.78, 9.55], [6.32, 7.37, 6.53], [14.41, 2.98, 7.07], [14.52, 11.04, 13.35], [8.71, 5.96, 4.54], [8.41, 6.69, 9.56], [2.03, 7.43, 13.84], [13.61, 0.35, 4.84], [11.44, 0.64, 7.85], [11.53, 3.58, 3.87], [8.73, 12.67, 8.6], [9.35, 9.39, 6.82], [3.18, 5.38, 6.81], [14.28, 1.89, 2.03], [4.65, 6.01, 9.91], [13.1, 9.43, 10.61], [5.34, 7.95, 12.53], [7.18, 9.36, 3.86], [4.44, 2.44, 1.22], [7.29, 11.71, 1.26], [8.85, 8.84, 0.24], [1.57, 10.09, 1.67], [12.84, 13.12, 10.45], [1.05, 6.35, 2.84], [10.15, 6.15, 1.32], [12.03, 11.76, 6.28], [1.75, 2.63, 13.39], [5.32, 3.04, 12.18], [4.31, 11.84, 3.16], [4.93, 8.24, 1.63], [9.06, 1.74, 5.64], [6.49, 0.41, 3.29], [10.61, 0.31, 2.42], [1.92, 13.76, 0.6]], "Si": [[11.83, 14.01, 5.92], [9.07, 11.54, 12.07], [5.3, 5.71, 7.7], [13.59, 1.21, 8.25], [8.45, 10.42, 8.68], [8.99, 5.0, 8.06], [5.72, 11.31, 10.48], [3.37, 11.56, 9.96], [9.35, 5.23, 11.05], [0.37, 12.69, 9.61], [6.63, 1.74, 1.44], [0.9, 7.93, 1.23], [10.05, 11.09, 5.38], [3.92, 1.95, 13.62], [3.91, 8.67, 14.16], [0.41, 10.29, 9.53], [14.39, 12.94, 0.04], [12.91, 0.11, 2.7], [7.24, 5.2, 6.46], [6.32, 1.02, 12.52], [8.65, 9.96, 2.25], [2.53, 10.48, 3.69], [7.64, 12.81, 10.61], [2.84, 5.01, 9.02], [10.48, 5.15, 13.84], [0.68, 1.05, 0.11], [1.95, 10.41, 6.49], [0.57, 3.4, 9.21], [11.86, 4.74, 1.96], [10.83, 5.47, 5.01], [13.31, 6.47, 2.56], [5.68, 10.24, 2.38], [7.73, 10.56, 13.75], [5.73, 10.19, 12.57], [12.82, 11.35, 11.85], [9.97, 14.47, 4.6], [7.43, 2.32, 4.16]]}}, "density": {"method": "The volume that VASP's r²SCAN+rVV10 gave after the learned potential's quench.", "known_error": "It was about 4% under the measured density in 32 chalcogenide glasses and films.", "g_per_cm3": 3.25}, "thermal_conductivity": {"method": "Calculated by the harmonic theory of Allen and Feldman, in r²SCAN+rVV10 without spin, by our plane-wave PAW DFT code. That relaxed the cell's atoms again at its volume, to 0.003 eV/Å, and found its force constants by perturbation theory, at 300 eV and Γ. They were interpolated to 4×4×4 wavevectors, with the long-ranged forces of the Born charges. A mode's diffusivity sums its couplings to the others by the heat flux, and we gave that sum's delta function a Gaussian's standard deviation of 0.53 meV, which is four spacings of the lower half of the modes. The modes have Bose–Einstein statistics, and the structure is frozen at every temperature. Anharmonicity, the long free paths of sound waves, any electrons' heat and a film's interfaces are left out.", "known_error": "It usually reads low, and it failed its check on changes. For about 35 chalcogenide glasses and films at room temperature, it gave a median of about 0.75 of the measured value, and 0.6 to 1.15 for eight in ten. Most bulk selenides read about 0.7, as did Ge₂Sb₂Te₅, the best-measured film, while one laboratory's films and two Te-rich glasses mostly read high. It followed the changes among bulk Ge–Ga–Se glasses, but among like tellurides it did worse than assuming none. Other temperatures are unchecked, and many such glasses soften or crystallise below 600 K.", "at_300_k_w_per_m_k": 0.181, "along_x_y_and_z_at_300_k_w_per_m_k": [0.207, 0.0977, 0.238], "by_temperature_w_per_m_k": {"100 K": 0.14, "150 K": 0.158, "200 K": 0.169, "250 K": 0.176, "300 K": 0.181, "400 K": 0.186, "500 K": 0.189, "600 K": 0.191}}, "dielectric_response": {"method": "Perturbation theory in r²SCAN+rVV10 by our DFT code, on one shifted k-point, with the ions' part from the harmonic modes at Γ. One soft mode can dominate that part in a cell.", "known_error": "These weren't checked against measurements, and defect levels in a quenched cell's gap can inflate them. In 99 chalcogenide cells the electronic constant was a median 6% above that of a method in VASP, and the static one 9%.", "electronic_dielectric_constant": 4.92, "static_dielectric_constant": 6.41, "mean_born_charges_e": {"Se": -1.17, "Si": 2.0}}, "run_times": ["r²SCAN+rVV10 relaxation, perturbation theory with a field and Allen–Feldman sums in our DFT code (100 atoms): 874 s on 16 vCPUs (AMD EPYC)."]}